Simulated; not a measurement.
{"formula": "AgBi2NbO6", "space_group": "P2_1/c", "property": "effective masses", "method": {"name": "r²SCAN without spin–orbit coupling or phonons, as the bare bands' conductivity masses, averaged over each edge's carriers at 300 K", "program": "The DFT code and BoltzTraP2 26.3.1", "known_error": "Without spin–orbit coupling, masses in compounds of Tl, Pb, Bi, Po or At can be far off, and in our tests on two lead chalcogenides were about four times the measured ones or more."}, "notes": ["A carrier's mass is the harmonic mean over directions.", "The distance to the next band is the least at one k-point, among the states within 0.1 eV of the edge.", "Spin–orbit coupling on its heavy atoms can change the masses markedly.", "Coordinates of k are in the reciprocal axes of the conventional cell.", "The remaining notes are on the crystal's structure and ground state.", "r²SCAN puts Cu's and Ag's filled d levels too high, so such a compound's gap is typically 0.8 to 1.5 eV too narrow, and can close.", "With spin–orbit coupling a gap in r²SCAN is usually too narrow, so it needn't be nearer the real one than the gap without."], "caution": "The crystal's structure or ground state is in some doubt; see the notes after the results.", "structure": {"cell": {"a": 5.741, "b": 5.247, "c": 11.189, "beta": 119.11}, "sites": [["Ag", "2a", 0, 0, 0], ["Bi", "4e", 0.2074, 0.047, 0.7185], ["Nb", "2d", 0.5, 0, 0.5], ["O", "4e", 0.1566, 0.1959, 0.4229], ["O", "4e", 0.3021, 0.7653, 0.8663], ["O", "4e", 0.4175, 0.6733, 0.1371]], "relaxed_in": "r²SCAN", "starting_structure": "a calculated one from the Alexandria database"}, "values": {"electron_mass_mₑ": 0.53, "electron_masses_by_direction_mₑ": {"along b": 0.42, "at 7° from [10−1]": 0.44, "at 27° from the normal to the bc plane": 0.95}, "electron_density_of_states_mass_mₑ": 0.54, "effective_density_of_conduction_states_at_300_K_per_cm3": 1e+19, "conduction_bottom_at": "Γ", "distance_to_the_next_conduction_band_eV": 0.53, "hole_mass_mₑ": 1.2, "hole_masses_by_direction_mₑ": {"along b": 0.93, "at 9° from a": 1.0, "at 9° from the normal to the ab plane": 1.9}, "hole_density_of_states_mass_mₑ": 1.9, "effective_density_of_valence_states_at_300_K_per_cm3": 6.4e+19, "valence_top_at": "zone-boundary point k = (0, 0.5, 0.5)", "distance_to_the_next_valence_band_eV": 0.0}, "ground_state": {"method": "r²SCAN", "program": "dft", "energy_above_hull_meV_per_atom": 51, "magnetic_order": "none"}, "notes_on_the_results": {"notes": ["Two bands meet at the valence top, to within 5 meV.", "The remaining notes are on the crystal's structure and ground state.", "The crystal's relaxation moved far from the starting structure."]}, "run_times": {"this_property": ["r²SCAN single point with band energies, 6 runs (20 atoms, 36 k-points): from 11 s (bands at 55 k-points) to 27 s (bands at 320 k-points) on 16 vCPUs (AMD EPYC), summing to 1.8 min.", "BoltzTraP2, band interpolation and Boltzmann transport (20 atoms, 5 bands, 609 irreducible k-points): 22 s on 4 vCPUs (AMD EPYC).", "Together these used 30 vCPU-minutes."]}}